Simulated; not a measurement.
{"material": "amorphous SiO₂/largely crystalline HfO₂ with an oxide layer of 75% In and 25% V", "family": "dipole layers between amorphous silica and largely crystalline hafnia", "design": {"dopant": "In", "codopant": "V", "share": 25}, "added_cations_1e14_per_cm2": {"In": 5.44, "V": 1.81}, "method": "Learned potentials made this structure. NEP89 quenched the two films, and PET-MAD relaxed them, and then, with every mass set to 25 u, melted the middle of the stack at 5000 K, held it at 3200 K for 4.5 ps, cooled it to 1400 K in 9 ps and then to 100 K, and relaxed it. r²SCAN at 500 eV (PAW, Γ point, dipole correction) then relaxed it for up to 12 steps, towards 0.12 eV/Å. Atoms tagged 0 stayed where the potentials put them, and those tagged 2 moved as one body. The undoped stacks' and crystalline oxides' values were calculated beforehand in the DFT code, with the same PAW files. A threshold shift is the vacuum step of a blank, which is the same stack with a layer of HfO₂, less this stack's.", "check_against_measurements": "This method missed its check: for six elements, differences between mean shifts were 0.32 V off, where 0.25 was allowed and predicting no change gives 0.44. That supports a large change's direction, and not its size. The other quantities are unchecked. No measured shift was compared for In. No measured shift was compared for V.", "limits": "There is no silicon channel, gate metal or fixed charge, and the layer was put at the interface by hand. The potentials have no explicit long-range electrostatics. PET-MAD's energies favour large dipoles more than r²SCAN's do, so it probably exaggerates differences between layers. The slab's free faces can set its gap. The melt's height is fixed by an assumed volume for each oxide, which the added thickness mostly repeats.", "note": "This is one small glass. Its step scatters from glass to glass by 0.6 to 1.2 V, depending on the layer, so only the mean of many is a prediction. A state's shares are as the DFT code divides it among the atoms, and another division would give other shares.", "zero_of_the_shifts": "The blank only adds HfO₂ to HfO₂, which should shift nothing, yet its vacuum step lies 0.26 ± 0.05 V from that of the stack with no layer, for an unknown cause. So the zero of these shifts is unsure by about that much, and those from the blank were mostly more negative than the measured ones. This layer's mean shift is negative from the blank and positive from the stack with no layer, so the calculation doesn't show which way it moves a threshold.", "threshold_shift_of_all_cells_V": {"mean": -0.093, "standard_error": 0.066, "cells": 123, "mean_from_the_stack_with_no_layer": 0.174}, "r2SCAN": {"vacuum_step_hafnia_less_silica_eV": -2.576, "slab_gap_eV": 1.899, "highest_filled_state_shares": {"O": 0.96, "Si": 0.03, "Hf": 0.0, "In": 0.01, "V": 0.0}, "lowest_empty_state_shares": {"O": 0.24, "Si": 0.0, "Hf": 0.03, "In": 0.01, "V": 0.72}, "threshold_shift_V": 0.681, "largest_force_left_eV_per_angstrom": 0.086, "dopants": {"In": {"effective_coordination_number": 4.47, "oxygen_bond_angstrom": 2.106, "share_of_its_oxygens_on_Si": 0.57, "share_of_its_oxygens_on_Hf": 0.33}, "V": {"effective_coordination_number": 3.79, "oxygen_bond_angstrom": 1.735, "share_of_its_oxygens_on_Si": 0.0, "share_of_its_oxygens_on_Hf": 0.75}}, "Si_O_Si_bridges": 41, "oxygens_on_one_Si": 14, "O_O_bonds": 0}, "structure_from_the_learned_potentials": {"cell_angstrom": [10.5, 10.5, 29.0], "elements": "O O O O Si Si O Si Si Si Si O O Si O O O O Si O O O Si O O O Si Si O Si Si Si Si O O O O Si O O O Si O Si O O O O Si O O O O O O Si Si O Si O O O O O Si O O O O Si O O Hf O O O O O O O O O O O O O O Hf O Hf O Hf O O Hf O O O O O Hf Hf O Hf O O O O O Hf O Hf Hf Hf O Hf O Hf O Hf O O O O O O Hf Hf Hf O Hf O O O Hf Hf Hf O O O O Hf Hf O O O O O In O In O In O In O O V O In V O O In O O", "tags": "1110011010111111010010010010010001010111011110111000001101001110101001011121111211222112221122121211212122222221122212121212111222121121211211121111111111111111111111", "positions_angstrom": [[1.685, 3.065, 10.324], [9.073, 4.657, 15.643], [8.22, 2.261, 12.35], [1.158, 9.436, 7.153], [10.282, 9.322, 7.959], [7.832, 6.201, 11.79], [3.566, 0.497, 13.713], [3.871, 9.848, 6.467], [1.436, 1.595, 10.952], [7.702, 5.45, 6.418], [3.854, 0.2, 9.402], [4.284, 6.804, 10.827], [1.328, 5.62, 10.918], [0.238, 5.754, 12.118], [4.881, 8.393, 12.836], [10.409, 1.13, 10.629], [6.388, 6.367, 6.219], [0.372, 7.12, 13.002], [8.786, 3.986, 8.811], [4.925, 8.612, 6.297], [10.272, 4.433, 9.15], [4.45, 1.598, 8.788], [5.206, 7.167, 6.98], [5.73, 3.191, 12.175], [5.641, 7.363, 8.545], [8.546, 9.056, 5.379], [3.716, 7.423, 12.212], [4.771, 2.083, 7.275], [7.656, 3.997, 5.684], [1.269, 4.506, 9.743], [1.164, 9.407, 5.541], [3.706, 4.853, 7.875], [9.131, 0.048, 5.782], [4.859, 4.951, 9.06], [3.899, 6.18, 6.94], [7.856, 3.622, 10.159], [9.299, 10.493, 7.412], [7.343, 3.43, 11.727], [5.938, 0.101, 16.306], [7.647, 7.562, 12.651], [9.624, 7.906, 7.498], [9.757, 10.144, 10.788], [2.421, 8.351, 11.8], [2.531, 1.668, 13.86], [4.935, 9.961, 10.304], [0.422, 7.996, 5.133], [2.51, 0.589, 10.26], [6.81, 6.336, 10.546], [5.394, 6.325, 9.764], [3.931, 3.467, 7.043], [6.352, 2.299, 7.143], [4.395, 0.877, 6.232], [0.125, 0.099, 5.075], [2.744, 9.601, 5.282], [3.926, 5.84, 17.905], [1.113, 8.532, 12.703], [9.46, 7.758, 5.863], [0.495, 4.585, 13.189], [7.792, 2.586, 6.489], [8.871, 6.288, 5.643], [7.53, 4.832, 12.569], [3.293, 6.359, 13.321], [9.354, 5.996, 11.303], [8.246, 1.367, 5.5], [5.111, 3.241, 13.703], [8.867, 2.793, 7.701], [10.469, 9.471, 12.1], [2.251, 5.004, 8.574], [7.91, 5.144, 8.024], [1.992, 8.422, 15.606], [3.472, 9.816, 8.055], [10.387, 9.307, 9.541], [1.964, 2.534, 17.227], [0.27, 6.159, 19.024], [1.533, 9.495, 23.922], [6.767, 10.024, 13.635], [0.324, 9.342, 19.629], [8.358, 4.378, 18.323], [6.42, 6.163, 16.902], [6.775, 5.997, 23.925], [0.018, 3.503, 17.67], [3.054, 0.869, 18.228], [1.847, 7.745, 22.105], [9.59, 9.5, 23.872], [9.587, 6.004, 23.879], [5.336, 9.238, 19.025], [2.252, 3.979, 18.74], [5.628, 0.748, 23.493], [4.377, 4.255, 21.912], [8.219, 6.001, 22.403], [3.122, 9.571, 20.235], [4.123, 7.676, 19.703], [4.377, 0.748, 21.907], [7.103, 4.25, 22.109], [5.14, 4.727, 16.62], [7.102, 0.749, 22.109], [2.966, 6.045, 20.339], [4.333, 6.007, 23.87], [2.497, 7.844, 18.382], [1.491, 9.016, 14.194], [5.631, 4.249, 23.496], [1.862, 9.746, 18.436], [7.101, 7.749, 22.111], [1.936, 5.887, 17.72], [1.85, 0.748, 22.105], [9.63, 0.749, 21.919], [9.589, 2.499, 23.874], [6.776, 9.499, 23.925], [1.848, 4.251, 22.099], [2.965, 9.497, 22.389], [4.334, 9.5, 23.862], [9.542, 0.568, 19.677], [9.752, 0.042, 16.366], [0.385, 0.747, 23.5], [9.629, 4.251, 21.92], [5.627, 7.748, 23.497], [2.342, 4.382, 16.243], [0.385, 4.248, 23.5], [5.568, 6.335, 20.022], [0.383, 7.746, 23.503], [5.879, 1.401, 18.536], [1.532, 5.994, 23.923], [8.418, 9.507, 20.343], [1.532, 2.501, 23.916], [3.507, 8.846, 15.916], [3.641, 2.469, 20.311], [4.422, 0.683, 19.728], [2.968, 5.999, 22.391], [8.217, 9.499, 22.401], [4.335, 2.5, 23.861], [4.052, 4.41, 19.746], [6.776, 2.499, 23.92], [0.952, 9.293, 16.623], [9.04, 1.965, 15.895], [8.22, 2.499, 22.399], [9.538, 7.725, 19.822], [2.966, 2.5, 22.387], [5.672, 4.177, 18.633], [9.073, 2.475, 20.153], [9.63, 7.746, 21.919], [8.03, 7.643, 18.548], [9.836, 4.313, 19.637], [7.001, 5.844, 18.762], [4.377, 7.747, 21.909], [1.779, 1.789, 15.338], [8.178, 10.025, 10.919], [6.866, 3.134, 16.646], [5.851, 2.041, 14.554], [6.976, 9.294, 17.737], [5.206, 4.574, 14.636], [7.81, 1.36, 14.062], [3.428, 3.094, 13.681], [8.428, 8.724, 14.084], [0.498, 0.933, 18.054], [6.351, 9.411, 11.603], [8.494, 0.249, 18.007], [8.553, 5.875, 20.319], [5.761, 1.806, 16.845], [4.256, 2.632, 16.768], [2.17, 4.994, 14.273], [8.911, 3.536, 16.725], [9.441, 0.016, 14.379], [1.544, 1.652, 12.578], [4.833, 9.724, 14.56], [8.415, 8.97, 16.155], [1.663, 6.846, 15.891]]}, "structure_after_r2SCAN": {"cell_angstrom": [10.5, 10.5, 29.0], "elements": "O O O O Si Si O Si Si Si Si O O Si O O O O Si O O O Si O O O Si Si O Si Si Si Si O O O O Si O O O Si O Si O O O O Si O O O O O O Si Si O Si O O O O O Si O O O O Si O O Hf O O O O O O O O O O O O O O Hf O Hf O Hf O O Hf O O O O O Hf Hf O Hf O O O O O Hf O Hf Hf Hf O Hf O Hf O Hf O O O O O O Hf Hf Hf O Hf O O O Hf Hf Hf O O O O Hf Hf O O O O O In O In O In O In O O V O In V O O In O O", "tags": "1110011010111111010010010010010001010111011110111000001101001110101001011121111211222112221122121211212122222221122212121212111222121121211211121111111111111111111111", "positions_angstrom": [[1.822, 3.04, 10.307], [9.492, 4.798, 15.537], [8.46, 2.527, 12.354], [1.158, 9.436, 7.153], [10.282, 9.322, 7.959], [7.91, 6.256, 11.715], [3.802, 0.514, 13.672], [3.871, 9.848, 6.467], [1.602, 1.583, 10.96], [7.702, 5.45, 6.418], [3.939, 0.169, 9.382], [4.452, 6.706, 10.879], [1.404, 5.565, 10.925], [0.353, 5.688, 12.151], [5.062, 8.473, 12.742], [10.577, 1.119, 10.659], [6.388, 6.367, 6.219], [0.536, 7.088, 12.982], [8.786, 3.986, 8.811], [4.925, 8.612, 6.297], [10.289, 4.349, 9.213], [4.45, 1.598, 8.788], [5.206, 7.167, 6.98], [5.838, 3.101, 12.089], [5.641, 7.363, 8.545], [8.546, 9.056, 5.379], [3.904, 7.472, 12.181], [4.771, 2.083, 7.275], [7.656, 3.997, 5.684], [1.308, 4.46, 9.744], [1.164, 9.407, 5.541], [3.706, 4.853, 7.875], [9.131, 0.048, 5.782], [4.894, 4.936, 9.038], [3.899, 6.18, 6.94], [7.837, 3.651, 10.12], [9.299, 10.493, 7.412], [7.409, 3.514, 11.691], [6.404, 0.193, 16.153], [7.818, 7.679, 12.478], [9.624, 7.906, 7.498], [9.899, 10.162, 10.775], [2.581, 8.333, 11.691], [2.727, 1.645, 13.824], [5.088, 9.934, 10.203], [0.422, 7.996, 5.133], [2.647, 0.532, 10.323], [6.97, 6.389, 10.408], [5.494, 6.289, 9.729], [3.931, 3.467, 7.043], [6.352, 2.299, 7.143], [4.395, 0.877, 6.232], [0.125, 0.099, 5.075], [2.744, 9.601, 5.282], [4.404, 5.893, 17.699], [1.301, 8.471, 12.628], [9.46, 7.758, 5.863], [0.682, 4.549, 13.23], [7.792, 2.586, 6.489], [8.871, 6.288, 5.643], [7.411, 4.951, 12.498], [3.445, 6.524, 13.378], [9.444, 5.886, 11.387], [8.246, 1.367, 5.5], [5.268, 3.219, 13.621], [8.867, 2.793, 7.701], [10.564, 9.361, 12.074], [2.251, 5.004, 8.574], [7.91, 5.144, 8.024], [2.351, 8.452, 15.472], [3.472, 9.816, 8.055], [10.447, 9.29, 9.536], [2.419, 2.59, 17.164], [0.769, 6.21, 18.877], [2.136, 9.557, 23.727], [7.066, 10.107, 13.491], [0.863, 9.407, 19.492], [8.8, 4.392, 18.187], [6.922, 6.236, 16.676], [7.378, 6.059, 23.73], [0.466, 3.578, 17.553], [3.607, 0.908, 18.064], [2.45, 7.807, 21.91], [10.194, 9.562, 23.677], [10.19, 6.066, 23.684], [5.901, 9.287, 18.777], [2.747, 4.035, 18.635], [6.231, 0.809, 23.298], [4.981, 4.316, 21.717], [8.823, 6.062, 22.208], [3.703, 9.633, 20.054], [4.672, 7.759, 19.501], [4.98, 0.809, 21.712], [7.706, 4.311, 21.914], [5.602, 4.838, 16.427], [7.705, 0.81, 21.914], [3.529, 6.118, 20.146], [4.936, 6.069, 23.675], [3.004, 7.908, 18.237], [1.696, 9.018, 14.098], [6.235, 4.311, 23.302], [2.382, 9.811, 18.288], [7.705, 7.811, 21.916], [2.406, 5.95, 17.602], [2.454, 0.809, 21.91], [10.233, 0.81, 21.724], [10.192, 2.56, 23.679], [7.379, 9.561, 23.73], [2.451, 4.313, 21.904], [3.568, 9.558, 22.194], [4.938, 9.562, 23.667], [10.068, 0.639, 19.464], [10.293, 0.183, 16.064], [0.988, 0.809, 23.305], [10.232, 4.313, 21.725], [6.23, 7.81, 23.302], [2.668, 4.414, 16.139], [0.989, 4.31, 23.305], [6.104, 6.398, 19.789], [0.986, 7.808, 23.308], [6.421, 1.512, 18.352], [2.135, 6.055, 23.728], [8.953, 9.566, 20.138], [2.135, 2.562, 23.721], [3.879, 8.856, 15.726], [4.232, 2.527, 20.116], [4.993, 0.736, 19.527], [3.571, 6.06, 22.196], [8.821, 9.561, 22.206], [4.938, 2.561, 23.666], [4.602, 4.474, 19.551], [7.379, 2.56, 23.726], [1.419, 9.393, 16.518], [9.516, 2.105, 15.728], [8.823, 2.56, 22.204], [10.071, 7.801, 19.623], [3.57, 2.562, 22.192], [6.184, 4.259, 18.4], [9.557, 2.528, 20.002], [10.233, 7.807, 21.724], [8.599, 7.706, 18.299], [10.322, 4.363, 19.452], [7.534, 5.938, 18.533], [4.98, 7.809, 21.714], [1.997, 1.713, 15.318], [8.332, 10.16, 10.961], [7.317, 3.184, 16.393], [6.062, 2.056, 14.473], [7.558, 9.351, 17.458], [5.402, 4.598, 14.465], [8.076, 1.458, 13.96], [3.594, 3.085, 13.644], [8.858, 8.898, 13.743], [1.057, 1.052, 17.997], [6.523, 9.396, 11.484], [9.081, 0.292, 17.761], [9.066, 5.961, 20.126], [6.182, 1.9, 16.672], [4.67, 2.746, 16.659], [2.423, 5.006, 14.192], [9.364, 3.625, 16.572], [9.779, 0.244, 14.14], [1.706, 1.634, 12.583], [5.194, 9.816, 14.449], [8.972, 9.075, 15.843], [1.991, 6.904, 15.827]]}, "run_times": ["melt and quench of 2 cells with the learned potential PET-MAD, 64 runs (166 atoms): 2,128 to 5,548 s each on 4 vCPUs (AMD EPYC, Intel Xeon).", "r²SCAN relaxation, 127 runs (166 atoms): 118 to 1,987 s each on 16 vCPUs (AMD EPYC, Intel Xeon).", "HSE06 single point, 4 runs (166 atoms): 522 to 996 s each on 16 vCPUs (AMD EPYC, Intel Xeon)."]}